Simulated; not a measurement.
{"formula": "TlCoCl3", "space_group": "P6_3/mmc", "property": "effective masses", "method": {"name": "r²SCAN+U without spin–orbit coupling or phonons, as the bare bands' conductivity masses, averaged over each edge's carriers at 300 K", "program": "The DFT code and BoltzTraP2 26.3.1"}, "notes": ["A carrier's mass is the harmonic mean over directions.", "The distance to the next band is the least at one k-point, among the states within 0.1 eV of the edge.", "The masses are averaged over magnetic domains.", "The moments are held in their order, which a real crystal may have lost at 300 K. Another order, even of nearly the same energy, can halve or double a heavy mass.", "Values are capped at 50 mₑ. A heavier mass is only rough, and the interpolation's noise can make it far too light.", "These masses can depend strongly on the U, and with the same U two codes differed by a quarter in one of our tests. Real carriers in such a crystal may hop as small polarons, which are left out.", "The remaining notes are on the crystal's structure and ground state.", "A real form can lie above another if it is made at high pressure or temperature. DFT can also misrank two forms, as r²SCAN puts rutile above anatase, and hcp Co above bcc.", "In our tests on five chlorides and bromides, the gap in r²SCAN with a U was up to 1.5 eV too narrow.", "r²SCAN+U can choose the wrong magnetic order, or give one to a crystal that really has none."], "caution": "Some of these results are doubtful; see the notes after them.", "values": {"electron_mass_mₑ": 37, "electron_masses_by_direction_mₑ": {"in the ab plane": 28, "along c": "over 50"}, "electron_density_of_states_mass_mₑ": 20, "effective_density_of_conduction_states_at_300_K_per_cm3": 2.3e+21, "distance_to_the_next_conduction_band_of_its_spin_eV": 0.0, "hole_mass_mₑ": 5.6, "hole_masses_by_direction_mₑ": {"in the ab plane": 8.9, "along c": 3.2}, "hole_density_of_states_mass_mₑ": 8.8, "effective_density_of_valence_states_at_300_K_per_cm3": 6.6e+20, "distance_to_the_next_valence_band_of_its_spin_eV": 0.0}, "structure": {"cell": {"a": 6.941, "c": 5.931}, "sites": [["Tl", "2c", "1/3", "2/3", 0.25], ["Co", "2a", 0, 0, 0], ["Cl", "6h", 0.8379, 0.6758, 0.25]], "relaxed_in": "r²SCAN+U (U = 2.3 eV on Co)", "starting_structure": "a calculated one from the Materials Project"}, "ground_state": {"method": "r²SCAN+U", "program": "dft", "energy_above_hull_meV_per_atom": 14, "magnetic_order": "antiferromagnetic"}, "notes_on_the_results": {"notes": ["Electrons: 27.6 mₑ in the ab plane and 120 along c, with a harmonic mean of 37.1. Their density-of-states mass, with all bands and valleys, is 20.1 mₑ. At the edge's own wavevector, the next band of its spin lies 0.01 eV higher. Among the states within 0.1 eV of the edge, that vertical distance falls to zero.", "The magnetic cell is twice as large as the crystal's primitive cell. That folds the bands, so the next band can be the same one, brought from another wavevector.", "A check of the slopes at some points suggests that the interpolation makes the holes about 10% too heavy.", "The remaining notes are on the crystal's structure and ground state.", "The crystal lies 14 meV per atom above another structure of this formula, one from the Materials Project in space group Pbca."], "on_the_method": {"known_error": "We have no test on magnets or on bands as narrow as its electrons' and holes', whose masses depend strongly on the functional and the U, and whose real carriers often hop as small polarons."}}, "run_times": {"this_property": ["r²SCAN+U single point with band energies, 5 runs (20 atoms, 126 k-points, spin-polarised): from 23 s (bands at 28 k-points) to 80 s (bands at 320 k-points) on 16 vCPUs (AMD EPYC), summing to 4.8 min.", "BoltzTraP2, band interpolation and Boltzmann transport (20 atoms, 16 bands, 400 irreducible k-points): 6 s on 4 vCPUs (AMD EPYC).", "Together these used 77 vCPU-minutes."]}}